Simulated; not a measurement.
{"formula": "MgAg2Ga", "space_group": "P4/mmm", "property": "plasma frequency and Fermi velocity", "method": {"name": "r²SCAN", "program": "The DFT code and BoltzTraP2 26.3.1", "known_error": "In our tests on 28 metals, its plasma frequencies missed the measured ones by 13% in the median and were mostly too high, most of all in the magnets Fe and FeSn, at 1.7 and 2.6 times the measured."}, "notes": ["BoltzTraP2 interpolated the bands from 660 irreducible k-points. The sums over the Fermi surface are at 300 K, without spin–orbit coupling. The plasma frequency is Drude's, unscreened. All electrons are taken to have one mean free path λ, which isn't calculated. Correlations that make electrons heavier are left out."], "caution": "The crystal's structure or ground state is in some doubt; see the notes after the results.", "structure": {"cell": {"a": 3.368, "c": 6.145}, "sites": [["Mg", "1a", 0, 0, 0], ["Ag", "2h", 0.5, 0.5, 0.2533], ["Ga", "1b", 0, 0, 0.5]], "relaxed_in": "r²SCAN", "starting_structure": "a calculated one from the Open Quantum Materials Database"}, "values": {"plasma_frequency_eV": 7.58, "rms_fermi_velocity_1e5_m_per_s": 12.5, "resistivity_times_mean_free_path_1e-16_ohm_m2": 11.0, "lowest_plasma_frequency_eV": 6.62, "highest_plasma_frequency_eV": 8.02, "resistivity_times_mean_free_path_along_best_axis_1e-16_ohm_m2": 10.1, "resistivity_times_mean_free_path_along_worst_axis_1e-16_ohm_m2": 13.7}, "ground_state": {"method": "r²SCAN", "program": "dft", "energy_above_hull_meV_per_atom": 42, "magnetic_order": "none"}, "notes_on_the_results": {"notes": ["The plasma frequency is 8.02 eV in the ab plane and 6.62 along c, with a root mean square of 7.58. On their own k-mesh, these sums have 0.24 states per eV and atom at the Fermi level.", "The resistivity times λ is 10.1 × 10⁻¹⁶ Ω m² in the ab plane and 13.7 along c, with a harmonic mean of 11.0.", "The remaining notes are on the crystal's structure and ground state.", "Another structure of this formula, one from the Materials Project in space group Fm-3m, lies 34 meV per atom below the crystal."]}, "run_times": {"this_property": ["r²SCAN single point with band energies, 5 runs (4 atoms, 640 k-points): from 9 s (bands at 108 k-points) to 21 s (bands at 660 k-points) on 4 vCPUs (Intel Xeon), summing to 71 s.", "BoltzTraP2, band interpolation and Boltzmann transport, 3 runs (4 atoms, 4 bands): from 8 s (108 irreducible k-points) to 11 s (660 irreducible k-points) on 4 vCPUs (AMD EPYC), summing to 29 s.", "Together these used 6.7 vCPU-minutes."]}}